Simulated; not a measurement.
{"formula": "Ba2AuIn4Ge3", "space_group": "P-4m2", "property": "relaxed structure and formation energy", "method": {"name": "r²SCAN", "program": "dft", "known_error": "On alloys and other crystals with few anions or none in our tests, it missed measured formation enthalpies by 0.05 eV per atom and volumes by 1.5% on average. Its competing phases and elements may have used any of our builds. Put on one zero, their energies agreed within 0.13 meV per atom in nine of ten, but about one magnetic run in fifty ended in another state."}, "notes": ["A learned potential took the relaxation's first steps, and DFT finished it. No distortion of lower symmetry was looked for, except any that an order of spins or orbitals brings, so the crystal may be unstable against one.", "The values with spin–orbit coupling rest on a further run, with no atom moved. All the others leave it out.", "The hull is built from a list of measured and predicted phases of these elements, in the same method. Most of those were relaxed by a learned potential and then loosely by DFT, which in a few left the potential's cell as it was.", "In our tests the cohesive energies of 22 transition metals missed by 0.4 eV per atom on average, and a compound carries its elements' errors in proportion.", "The states at the Fermi level are averaged over about 0.1 eV.", "A label such as In1 counts that element's sites, in the structure's order.", "The formation energy is relative to bcc Ba, fcc Au, tetragonal In and diamond Ge.", "Our list of phases has no other structure of this formula, so none was compared."], "structure": {"cell": {"a": 4.971, "c": 10.908}, "sites": [["Ba", "2g", 0, 0.5, 0.2375], ["Au", "1a", 0, 0, 0], ["In", "1c", 0.5, 0.5, 0.5], ["In", "1d", 0, 0, 0.5], ["In", "2g", 0, 0.5, 0.881], ["Ge", "1b", 0.5, 0.5, 0], ["Ge", "2g", 0, 0.5, 0.629]], "relaxed_in": "r²SCAN", "before_relaxation": {"source": "a calculated one from the Alexandria database", "space_group": "P-4m2", "cell": {"a": 4.999, "c": 11.124}, "sites": [["Ba", "2g", 0, 0.5, 0.2379], ["Au", "1a", 0, 0, 0], ["In", "1c", 0.5, 0.5, 0.5], ["In", "1d", 0, 0, 0.5], ["In", "2g", 0, 0.5, 0.88], ["Ge", "1b", 0.5, 0.5, 0], ["Ge", "2g", 0, 0.5, 0.6305]]}}, "values": {"formation_energy_eV_per_atom": -0.45, "energy_above_hull_meV_per_atom": 73, "cohesive_energy_eV_per_atom": 3.32, "band_gap_eV": 0.0, "states_at_fermi_level_per_eV_per_atom": 0.33, "unenhanced_sommerfeld_coefficient_mJ_per_K2_per_mol_of_atoms": 0.78, "density_g_per_cm3": 7.08, "volume_Å3_per_atom": 26.96, "magnetic_order": "none", "formation_energy_with_spin_orbit_eV_per_atom": -0.454, "band_gap_with_spin_orbit_eV": 0.0, "states_at_fermi_level_with_spin_orbit_per_eV_per_atom": 0.33, "dimensions_of_bonding": 3, "is_polar": false, "nearest_neighbours_Å": {"In–Ge": 2.75, "Au–In": 2.8, "Ba–Au": 3.59}, "neighbours": {"Ba": "2 Au at 3.59 Å, 6 Ge (2 at 3.59 and 4 at 3.81 Å) and 9 In (4 at 3.75, 4 at 3.79 and 1 at 3.89 Å) [1 more Ge at 4.27 Å]", "Au": "4 In at 2.80 Å, 4 Ge at 3.52 Å and 4 Ba at 3.59 Å", "In1 and In2": "4 Ge at 2.86 Å, 4 In at 3.52 Å and 4 Ba at 3.79 Å", "In3": "3 Ge (1 at 2.75 and 2 at 2.80 Å), 2 Au at 2.80 Å and 5 Ba (4 at 3.75 and 1 at 3.89 Å)", "Ge1": "4 In at 2.80 Å, 4 Au at 3.52 Å and 4 Ba at 3.59 Å", "Ge2": "5 In (1 at 2.75 and 4 at 2.86 Å) and 4 Ba at 3.81 Å [1 more Ba at 4.27 Å]"}, "lowest_mixture_of_other_formulas": [{"formula": "BaAuIn2Ge", "space_group": "I4mm", "share_of_atoms": 0.5, "formation_energy_eV_per_atom": -0.601, "structure_is_from": "OQMD"}, {"formula": "BaIn4", "space_group": "I4/mmm", "share_of_atoms": 0.25, "formation_energy_eV_per_atom": -0.513, "structure_is_from": "the Materials Project"}, {"formula": "BaGe2", "space_group": "Pnma", "share_of_atoms": 0.15, "formation_energy_eV_per_atom": -0.631, "structure_is_from": "the Materials Project"}, {"formula": "Ge", "share_of_atoms": 0.1}], "energy_above_that_mixture_meV_per_atom": 73}, "notes_on_the_results": {"notes": ["No moments survive from a start with parallel spins."]}, "run_times": {"relaxation_and_ground_state": ["The learned potential PET-MAD, first guess at the structure, which DFT may not use (10 atoms): 13 s on 4 vCPUs (AMD EPYC).", "r²SCAN single point, 4 runs (10 atoms): from 13 s (128 k-points, light settings) to 25 s (300 k-points) on 4 vCPUs (AMD EPYC), summing to 81 s.", "r²SCAN relaxation, 2 runs (10 atoms, 5 steps): 11 s (144 k-points) and 15 s (300 k-points) on 16 vCPUs (AMD EPYC).", "r²SCAN single point with band energies (10 atoms, 192 k-points, bands at 104 k-points): 18 s on 16 vCPUs (AMD EPYC).", "r²SCAN single point with density of states (10 atoms, 64 k-points, 512-point k-mesh for the density of states): 32 s on 4 vCPUs (AMD EPYC).", "r²SCAN+SOC single point with density of states (10 atoms, 64 k-points, 512-point k-mesh for the density of states): 30 s on 16 vCPUs (AMD EPYC).", "Together these used 28 vCPU-minutes."]}}